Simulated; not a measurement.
{"formula": "CaAu3", "space_group": "Pmmn", "property": "optical response and colour of a metal", "method": {"name": "r²SCAN", "program": "dft", "known_error": "In our tests on 21 metals, its reflectance near 633 nm missed the measured one by 4 percentage points in the median, but by 19 to 28 in copper, TiN and AuAl₂, and in an earlier test by 38 in VN."}, "notes": ["The spectrum is that of independent particles, without local fields or spin–orbit coupling. The free electrons' damping isn't calculated, but taken as 0.1 eV. The transitions between bands are smeared by 0.1 eV, and their lifetimes, which would smooth peaks and dips, are left out.", "A reflectance is a flat surface's at normal incidence, and the colour is that of its mirror reflection in daylight. They and ε are means over polarisations. The film is free-standing and has that mean ε, and the sunlight is AM1.5G. The sphere is far smaller than the wavelength, and a value for a range is a mean over photon energy. The dip is the lowest clear local minimum from 390 to 750 nm, and its place is only rough.", "r²SCAN puts the filled d bands of Au too high, so any transitions from them begin too low, in a true metal by some tenths of an eV.", "The lowest plasmon is taken as the first energy at which ε₁ rises through zero with an ε₂ under 2, or under 5 if that zero is sharp."], "caution": "The crystal's structure or ground state is in some doubt; see the notes after the results.", "structure": {"origin_choice": 2, "cell": {"a": 5.024, "b": 5.918, "c": 5.306}, "sites": [["Ca", "2a", 0.25, 0.25, 0.1588], ["Au", "2b", 0.25, 0.75, 0.1839], ["Au", "4e", 0.25, 0.5023, 0.6661]], "relaxed_in": "r²SCAN", "starting_structure": "a calculated one from the Alexandria database"}, "values": {"unscreened_plasma_energy_of_free_electrons_eV": 5.93, "least_unscreened_plasma_energy_over_polarisations_eV": 5.7, "polarisation_of_plasmon_and_onset": "none, as they are those of the mean ε", "lowest_plasmon_eV": null, "interband_onset_eV": null, "reflectance_percent": {"450 nm": 51, "550 nm": 71, "633 nm": 70, "650 nm": 69}, "permittivity_at_633_nm": {"ε1": -13, "ε2": 16}, "dip_in_reflectance": {"wavelength_nm": 700, "reflectance_percent": 66}, "interband_ε2": {"0.5 eV": 54, "0.75 eV": 33, "1 eV": 24, "1.25 eV": 24, "1.5 eV": 18, "2 eV": 15, "3 eV": 5.7, "5 eV": 5.3}, "plasmonic_quality_−ε1/ε2_at_633_nm": 0.82, "colour_CIELAB": {"L*": 87, "a*": -5, "b*": 15, "C*": 16}, "sunlight_absorbed_by_an_opaque_piece_percent": 31, "daylight_through_a_10_nm_film_percent": 35, "width_of_hyperbolic_range_eV": 0.0, "absorption_of_a_small_sphere_in_water_um2_per_um3": {"400 to 700 nm": 30, "700 to 1350 nm": 5.0}, "mean_interband_ε2_from_800_to_2500_nm": 28}, "ground_state": {"method": "r²SCAN", "program": "dft", "energy_above_hull_meV_per_atom": 32, "magnetic_order": "none"}, "notes_on_the_results": {"notes": ["The free electrons' plasma energy is 5.93 eV (6.2 along a, 5.9 along b and 5.7 along c). The mean ε₁ first rises through zero at 3.56 eV, but with an ε₂ of 6.1 that is too damped to count as a plasmon. The mean ε has no plasmon up to 24 eV.", "The mean ε₂ of the transitions between bands is already over 1 at 0.3 eV, the lowest energy that is looked at, so no onset is given.", "At 633 nm, depending on the polarisation, it reflects 70% along a, 69% along b and 71% along c, a contrast of 2 points.", "The absorption of a small sphere of it in water has no strong, clear peak between 0.5 and 5 eV, but rises to 71 μm² per μm³ by 5 eV. The sphere's plasmon needs ε₁ near −3.5 and a small ε₂.", "From 3.10 eV to 6.02 eV, ε₁ is negative for one polarisation and positive for another, and that is the widest of several such stretches. But to count as hyperbolic it has to be larger in size than ε₂ in both, and no such range is 0.05 eV wide. Within that stretch it comes nearest at 3.52 eV, where ε is 0.15 + 6.0i along a, −1.7 + 5.5i along b and 1.3 + 6.8i along c.", "The remaining notes are on the crystal's structure and ground state.", "Learned potentials relaxed some other structures of this formula and put them higher, and DFT didn't calculate them, so one may still be lower."]}, "run_times": {"this_property": ["r²SCAN single point with independent-particle optics (8 atoms, 360 k-points, 180-point k-mesh for the optics, 126 bands, k·p interpolation between the k-points): 88 s on 4 vCPUs (AMD EPYC)."]}}